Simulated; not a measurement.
{"formula": "RbCuCl3", "space_group": "C2/c", "property": "electric field gradients and quadrupole couplings", "method": {"name": "r²SCAN+U (U = 3 eV on Cu)", "program": "dft", "known_error": "In our tests on 74 crystals, none a known magnet or with a U, 83 quadrupole couplings lay typically 10% from the measured ones, but small ones can be far off, and in four salts with nearly degenerate d orbitals Fe's Mössbauer splittings were mostly 1.6 to 3 times too large."}, "notes": ["The gradients are for atoms at rest. Vzz is the tensor's principal value of largest size. A coupling is the size of eQVzz/h, for the isotope's tabulated quadrupole moment Q (Stone, IAEA, INDC(NDS)-0833, 2021). A site's number counts its element's sites in the structure's order.", "The gradients are those of the magnetic state, whose order, uneven filling of the orbitals or slight distortion can give a site a gradient or an asymmetry that the structure's symmetry forbids. Where it makes a site's atoms differ, the largest is given. An NQR line leaves out the hyperfine field of that order, which would split it.", "The remaining notes are on the crystal's structure and ground state.", "A measured crystal that otherwise matches it is reported with a distortion to a lower symmetry, which the calculated one lacks.", "In our tests on five chlorides and bromides, the gap in r²SCAN with a U was up to 1.5 eV too narrow.", "r²SCAN+U can choose the wrong magnetic order, or give one to a crystal that really has none."], "caution": "The crystal's structure or ground state is in some doubt; see the notes after the results.", "structure": {"cell": {"a": 12.107, "b": 6.933, "c": 12.351, "beta": 91.77}, "sites": [["Rb", "8f", 0.1666, 0.4769, 0.3726], ["Cu", "4a", 0, 0, 0], ["Cu", "4e", 0, 0.9528, 0.25], ["Cl", "8f", 0.0734, 0.1948, 0.1402], ["Cl", "8f", 0.084, 0.2771, 0.6468], ["Cl", "8f", 0.162, 0.0198, 0.9106]], "relaxed_in": "r²SCAN+U (U = 3 eV on Cu)", "starting_structure": "a measured one from the Crystallography Open Database"}, "values": {"sites": {"Rb": {"Vzz_1e21_V_per_m2": 2.68, "asymmetry": 0.67, "isotope": "87Rb", "quadrupole_coupling_size_MHz": 8.65, "highest_NQR_line_MHz": 4.63}, "Cu1": {"Vzz_1e21_V_per_m2": -14.5, "asymmetry": 0.2, "isotope": "63Cu", "quadrupole_coupling_size_MHz": 77.2, "highest_NQR_line_MHz": 38.8}, "Cu2": {"Vzz_1e21_V_per_m2": -15.7, "asymmetry": 0.02, "Vzz_axis": "at 88° to its shortest bond (to Cl)", "isotope": "63Cu", "quadrupole_coupling_size_MHz": 83.7, "highest_NQR_line_MHz": 41.9}, "Cl1": {"Vzz_1e21_V_per_m2": -11.7, "asymmetry": 0.06, "isotope": "35Cl", "quadrupole_coupling_size_MHz": 23.2, "highest_NQR_line_MHz": 11.6}, "Cl2": {"Vzz_1e21_V_per_m2": 12.1, "asymmetry": 0.36, "isotope": "35Cl", "quadrupole_coupling_size_MHz": 23.8, "highest_NQR_line_MHz": 12.2}, "Cl3": {"Vzz_1e21_V_per_m2": 12.1, "asymmetry": 0.29, "isotope": "35Cl", "quadrupole_coupling_size_MHz": 23.9, "highest_NQR_line_MHz": 12.1}}}, "ground_state": {"method": "r²SCAN+U", "program": "dft", "energy_above_hull_meV_per_atom": 0, "magnetic_order": "antiferromagnetic"}, "notes_on_the_results": {"notes": ["By Löwdin's projections, Cu1's d orbitals hold 9.42 electrons, and dxy + dx²−y² − (dxz + dyz)/2 − dz² is −0.53, with z along the axis of Vzz; Cu2's d orbitals hold 9.42 electrons, and dxy + dx²−y² − (dxz + dyz)/2 − dz² is −0.54, with z along the axis of Vzz. These counts move charge from anions to cations, so they compare only between sites with like neighbours, and to about 0.03 electron. A positive imbalance makes Vzz more positive, but uneven p orbitals, which aren't counted, often outweigh it.", "The remaining notes are on the crystal's structure and ground state.", "The crystal's relaxation began in space group C2 with 20 atoms in the primitive cell, and ended within 0.03 Å of the higher symmetry of space group C2/c.", "The electrons with a U may settle in several states, and this is the lowest that a search found in this cell."]}, "run_times": {"this_property": ["r²SCAN+U single point with electric field gradients (40 atoms, 54 k-points, spin-polarised): 3.5 min on 16 vCPUs (AMD EPYC).", "r²SCAN+U single point (40 atoms, 54 k-points, spin-polarised): 4.2 min on 16 vCPUs (AMD EPYC).", "Together these used 2.1 vCPU-hours."]}}